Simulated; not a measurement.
{"formula": "NiCu3", "space_group": "Pm-3m", "property": "barrier to an atom's migration", "of": {"atom": "Cu", "mechanism": "interstitial", "path": "the easiest"}, "method": {"name": "r²SCAN in a supercell, on paths from nudged elastic bands in the learned potential PET-MAD", "program": "The DFT code, with UPET 0.3.1 and ASE 3.30 for the paths"}, "notes": ["The barrier is the least energy, above the lowest form of one isolated interstitial, at which the hops that were found join into an endless path. The energy to make the interstitial, its binding to other defects, and zero-point motion are left out.", "The supercell has 64 atoms and repeats every 10.0 Å, with the crystal's lattice held. The interstitial is neutral, since the crystal is a metal.", "The potential's own values, the hops' lengths and the size corrections come from structures that the learned potential PET-MAD relaxed and DFT didn't. The potential was trained on r²SCAN.", "Each energy has its own size correction, for the strain between the defect and its periodic copies, which the potential finds in a cell of 256 atoms.", "Fixed settings of the search for hops, unless a run says otherwise: BFGS relaxes the defect's forms to 0.015 eV/Å or for 150 steps, whichever comes first. A band starts with 5 to 9 images between its ends, and has springs of 1 eV/Å² and the improved tangent. FIRE moves it to 0.3 eV/Å or for 25 steps, and then, with its top image climbing and looser limits for the others, to 0.04 eV/Å or for 80 steps. A band that passes a resting place is split there. A top image that hasn't settled is then moved on its own, by BFGS. A hop is given up if its ends relax to other places, if over 0.12 eV/Å is left on its top image, or if an atom jumps over 2.2 Å between images. In a larger cell BFGS relaxes each form and saddle to 0.01 eV/Å or for 110 steps, with a saddle kept from moving along its band. Any band still running 120 minutes into the search is stopped, and so is any relaxation at 180 minutes.", "Fixed settings of DFT's correction of a hop: it takes up to 10 quasi-Newton steps, which start from the potential's force constants and move no atom over 0.2 Å. They end once the next is predicted to change the energy by under 0.02 eV, or 0.06 after the last that is allowed, and that change is added. A saddle whose first forces reach 0.15 eV/Å (rms) is also tested by a step off it, if any step is left."], "caution": "Some of these results are doubtful; see the notes after them.", "structure": {"cell": {"a": 3.544}, "sites": [["Ni", "1a", 0, 0, 0], ["Cu", "3c", 0, 0.5, 0.5]], "relaxed_in": "r²SCAN", "starting_structure": "an ordered model of a disordered alloy, made by putting other elements into a structure from the Materials Project or the Crystallography Open Database and relaxing it with the learned potential PET-OMat"}, "values": {"barrier_eV": 0.19, "path_crosses_the_crystal": "in the ab plane", "hops_calculated_in_DFT": [{"between": "form A and form B", "atoms_move_by_Å": [1.03, 1.02], "saddle_above_the_lowest_form_eV": 0.19}], "energy_above_the_lowest_form_eV": {"form A": 0.0, "form B": 0.04}, "neighbours_of_the_atom_that_moves_farthest": {"at_the_limiting_saddle": "3 Cu at 2.11 to 2.25 Å and 2 Ni at 2.22 to 2.27 Å", "nearest_other_atom_there": "Cu at 2.52 Å", "nearest_Cu_when_it_is_on_its_lattice_site": "8 at 2.51 Å"}, "size_correction_in_the_barrier_eV": 0.04, "by_the_learned_potential_alone": {"barrier_eV": 0.2, "energies_along_the_limiting_hop_without_size_correction_eV": [0.0, 0.05, 0.11, 0.15, 0.16, 0.14, 0.13], "limiting_hop_bows_by_Å": 0.0}}, "ground_state": {"method": "r²SCAN", "program": "dft", "energy_above_hull_meV_per_atom": 32, "magnetic_order": "none"}, "notes_on_the_results": {"notes": ["As the potential relaxes it, without DFT, the interstitial can rest in several forms. Form A is at (0.00, 0.00, 0.30), with 1 Ni at 2.04 Å and 4 Cu at 2.18 Å. Form B, which is 0.12 eV higher, is a pair of Cu atoms 2.06 Å apart, in place of one on a site of Cu. Form C, which is 0.33 eV higher, is a pair of Cu atoms 2.06 Å apart, in place of one on a site of Cu. Form D, which is 0.40 eV higher, is at (0.50, 0.50, 0.50), with 6 Cu at 2.13 to 2.16 Å and 8 Ni at 2.94 to 3.12 Å.", "For the lowest interstitial and the other form, DFT's energy is that of a structure which the potential relaxed and DFT didn't, since DFT's forces on it were already small.", "On the potential's interstitial and saddle, r²SCAN found forces of 0.04 eV/Å (rms). Relaxing the saddle in r²SCAN moved atoms by up to 0.18 Å. That took 1 step for the saddle.", "Joining hops into one network in all three directions takes 0.42 eV, by a calculation that rests partly on structures which only the potential relaxed.", "In the supercell the potential has 0.16 eV for the saddle that limits its own easiest path, and on the same structures, with no atom moved, a second potential, PET-OMat, has 0.11 eV.", "The search follows a limited number of forms and hops, and can miss a lower path. Of 5 candidate hops, 4 were followed to a saddle, and 1 of those proved to be several hops in a row.", "The remaining notes are on the crystal's structure and ground state.", "Another structure of this formula, one built by analogy with a form of PdCu₃, in space group P4/mmm, lies 6 meV per atom below the crystal."]}, "run_times": {"this_property": ["The learned potential PET-MAD, relaxations and nudged elastic bands for an interstitial's hops (65 atoms, at least 4 paths, minima and saddles relaxed again with 257 atoms): 12 min on 16 vCPUs (AMD EPYC).", "The learned potential PET-MAD, finite-difference Hessian to precondition DFT's steps, 3 runs (65 atoms): 79 to 83 s each on 4 vCPUs (AMD EPYC), summing to 4.0 min.", "r²SCAN single point, 4 runs (65 atoms, 4×4×4 k-mesh): 52 s to 2.5 min each on 16 vCPUs (AMD EPYC), summing to 6.8 min.", "Together these used 5.2 vCPU-hours."]}}